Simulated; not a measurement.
{"formula": "YRu4Sn6", "space_group": "I-42m", "property": "shifts of the vibrations at Γ with pressure", "method": {"name": "harmonic modes at Γ, from force constants by perturbation theory in r²SCAN, in cells with 2% less and more volume, with the shape and atoms relaxed", "program": "The DFT code, with our own scripts for the modes and their slopes", "known_error": "In our only test on a metal, Sb, the slope was nearly twice the measured one, while in 14 insulators without moments, half of 62 measured slopes, all under 10 cm⁻¹ per GPa, were met within 0.4."}, "notes": ["A Grüneisen parameter is −d ln ν/d ln V, and a slope is that times the frequency over the bulk modulus, both at zero pressure and 0 K.", "In our tests, two codes' Grüneisen parameters differed by up to 0.15 for lines above 170 cm⁻¹, and mostly by up to 0.4 for those from 90 to 150, and none under 90 was compared. For a line near 90 cm⁻¹ that pressure softens fast, they were −5.9 and −4.4.", "In our tests on 20 non-magnetic metals in r²SCAN, 1.5 times the k-points along each axis changed the highest line's Grüneisen parameter by 3% or less in 18, and by 10 and 14% in the other two.", "The k-points can move a metal's low modes far: in our tests a denser mesh raised one by half in one metal, and made a large imaginary one real in another.", "The values leave out spin–orbit coupling."], "caution": "Some of these results are doubtful; see the notes after them.", "values": {"highest_mode_slope_cm-1_per_GPa": 4.2, "highest_mode_gruneisen_parameter": 2.1, "least_gruneisen_parameter_of_modes_from_50_cm-1": 0.9, "modes": [{"frequency_cm-1": 66, "symmetry": "A2", "allowed_in": "neither Raman nor infrared", "gruneisen_parameter": 0.9, "slope_cm-1_per_GPa": 0.5, "kinetic_energy_and_motion": "Sn 100%"}, {"frequency_cm-1": 69, "symmetry": "E", "allowed_in": "Raman and infrared", "gruneisen_parameter": 3.3, "slope_cm-1_per_GPa": 1.8, "kinetic_energy_and_motion": "Y 60%, Sn 29%"}, {"frequency_cm-1": 76, "symmetry": "B2", "allowed_in": "Raman and infrared", "gruneisen_parameter": 0.9, "slope_cm-1_per_GPa": 0.5, "kinetic_energy_and_motion": "Y 52%, Sn 35%"}, {"frequency_cm-1": 87, "symmetry": "B1", "allowed_in": "Raman", "gruneisen_parameter": 1.4, "slope_cm-1_per_GPa": 0.9, "kinetic_energy_and_motion": "Sn 97%"}, {"frequency_cm-1": 87, "symmetry": "A1", "allowed_in": "Raman", "gruneisen_parameter": 1.0, "slope_cm-1_per_GPa": 0.7, "kinetic_energy_and_motion": "Sn 80%, Ru 20%"}, {"frequency_cm-1": 99, "symmetry": "E", "allowed_in": "Raman and infrared", "gruneisen_parameter": 1.2, "slope_cm-1_per_GPa": 0.9, "kinetic_energy_and_motion": "Sn 98%"}, {"frequency_cm-1": 115, "symmetry": "B2", "allowed_in": "Raman and infrared", "gruneisen_parameter": 1.1, "slope_cm-1_per_GPa": 1.0, "kinetic_energy_and_motion": "Sn 78%, Ru 19%"}, {"frequency_cm-1": 121, "symmetry": "E", "allowed_in": "Raman and infrared", "gruneisen_parameter": 1.3, "slope_cm-1_per_GPa": 1.2, "kinetic_energy_and_motion": "Sn 69%, Y 18%"}, {"frequency_cm-1": 133, "symmetry": "A1", "allowed_in": "Raman", "gruneisen_parameter": 1.7, "slope_cm-1_per_GPa": 1.8, "kinetic_energy_and_motion": "Sn 57%, Ru 43%"}, {"frequency_cm-1": 135, "symmetry": "B2", "allowed_in": "Raman and infrared", "gruneisen_parameter": 1.5, "slope_cm-1_per_GPa": 1.5, "kinetic_energy_and_motion": "Ru 39%, Sn 33%, Y 28%"}, {"frequency_cm-1": 135, "symmetry": "A2", "allowed_in": "neither Raman nor infrared", "gruneisen_parameter": 1.1, "slope_cm-1_per_GPa": 1.1, "kinetic_energy_and_motion": "Sn 94%"}, {"frequency_cm-1": 146, "symmetry": "B2", "allowed_in": "Raman and infrared", "gruneisen_parameter": 2.1, "slope_cm-1_per_GPa": 2.4, "kinetic_energy_and_motion": "Ru 55%, Sn 36%"}, {"frequency_cm-1": 148, "symmetry": "E", "allowed_in": "Raman and infrared", "gruneisen_parameter": 1.4, "slope_cm-1_per_GPa": 1.6, "kinetic_energy_and_motion": "Sn 49%, Ru 38%"}, {"frequency_cm-1": 172, "symmetry": "E", "allowed_in": "Raman and infrared", "gruneisen_parameter": 1.75, "slope_cm-1_per_GPa": 2.3, "kinetic_energy_and_motion": "Sn 65%, Ru 35%"}, {"frequency_cm-1": 185, "symmetry": "E", "allowed_in": "Raman and infrared", "gruneisen_parameter": 2.24, "slope_cm-1_per_GPa": 3.2, "kinetic_energy_and_motion": "Ru 58%, Sn 40%"}, {"frequency_cm-1": 185, "symmetry": "A1", "allowed_in": "Raman", "gruneisen_parameter": 1.6, "slope_cm-1_per_GPa": 2.3, "kinetic_energy_and_motion": "Ru 65%, Sn 35%"}, {"frequency_cm-1": 197, "symmetry": "A2", "allowed_in": "neither Raman nor infrared", "gruneisen_parameter": 2.19, "slope_cm-1_per_GPa": 3.3, "kinetic_energy_and_motion": "Ru 94%"}, {"frequency_cm-1": 220, "symmetry": "E", "allowed_in": "Raman and infrared", "gruneisen_parameter": 2.33, "slope_cm-1_per_GPa": 3.9, "kinetic_energy_and_motion": "Ru 54%, Sn 46%"}, {"frequency_cm-1": 228, "symmetry": "B1", "allowed_in": "Raman", "gruneisen_parameter": 2.02, "slope_cm-1_per_GPa": 3.5, "kinetic_energy_and_motion": "Ru 97%"}, {"frequency_cm-1": 244, "symmetry": "B2", "allowed_in": "Raman and infrared", "gruneisen_parameter": 2.21, "slope_cm-1_per_GPa": 4.1, "kinetic_energy_and_motion": "Sn 59%, Ru 41%"}, {"frequency_cm-1": 260, "symmetry": "A1", "allowed_in": "Raman", "gruneisen_parameter": 2.32, "slope_cm-1_per_GPa": 4.6, "kinetic_energy_and_motion": "Ru 72%, Sn 28%"}, {"frequency_cm-1": 260, "symmetry": "E", "allowed_in": "Raman and infrared", "gruneisen_parameter": 2.1, "slope_cm-1_per_GPa": 4.2, "kinetic_energy_and_motion": "Ru 54%, Sn 46%"}], "bulk_modulus_GPa": 131, "percent_change_of_axes_for_1_percent_of_volume": {"a": 0.35, "c": 0.31}}, "structure": {"cell": {"a": 6.865, "c": 9.802}, "sites": [["Y", "2a", 0, 0, 0], ["Ru", "8i", 0.1743, 0.1743, 0.4227], ["Sn", "4c", 0, 0.5, 0], ["Sn", "8i", 0.1743, 0.1743, 0.7063]], "relaxed_in": "r²SCAN", "starting_structure": "a calculated one from the Materials Project"}, "ground_state": {"method": "r²SCAN", "program": "dft", "energy_above_hull_meV_per_atom": 0, "magnetic_order": "none"}, "notes_on_the_results": {"notes": ["If it's really a metal, free electrons largely hide the infrared lines.", "A separate calculation of its harmonic spectrum, by frozen waves, found no imaginary mode at its own wavevectors."]}, "run_times": {"this_property": ["r²SCAN relaxation in a fixed cell, 5 runs (11 atoms, 7×7×7 k-mesh): from 12 s (3 steps) to 25 s (4 steps) on 16 vCPUs (AMD EPYC), summing to 77 s.", "r²SCAN DFPT Γ-point phonons with their ground state, 3 runs (11 atoms, 7×7×7 k-mesh): 20 to 26 min each on 16 vCPUs, summing to 69 min.", "Together these used 19 vCPU-hours."]}}